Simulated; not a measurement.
{"formula": "Bi2Ru2O7", "space_group": "Fd-3m", "property": "surface energy and work function", "of": {"face": "(1 1 0)", "terminations": ["BiRuO3, with 2 O at 1.48 Å beneath it as cut", "2 O, with BiRu at 0.34 Å beneath it as cut"]}, "method": {"name": "r²SCAN on a slab", "program": "dft", "known_error": "In our r²SCAN tests on four faces of Fe and Ni, work functions were 0.25 to 1.0 eV too low, and Fe's mean surface energy matched measurement; other magnets' are untested."}, "notes": ["The slab was started in the crystal's magnetic order, and no other was tried at the face.", "The surface stress is rough: in our test on one face of a metal, it went from 0.8 to 1.9 N/m with the mesh and the thickness.", "The moments are sizes, for each element's outermost atoms, however deep those lie. Each is within a sphere whose radius is about 0.4 of its atom's shortest bond, so a change in that bond at the face changes the value by that alone.", "The cut breaks 10.6 Bi–O (2.24 to 2.55 Å) and 7.9 Ru–O (1.99 to 2.00 Å) bonds per nm², for the two new faces together.", "The slab's two sides differ, so its energy and stress are their means, and any pair of numbers is in the order of the terminations.", "The slab is bare and stoichiometric. A learned potential (PET-OMat) chose its cut and starting positions, from which r²SCAN relaxed it, with its middle held. A reconstruction may have been missed, and no other thickness was tried.", "The values leave out spin–orbit coupling.", "The remaining notes are on the crystal's structure and ground state.", "Without a U, r²SCAN can turn an insulating oxide or halide with moments into a metal.", "The magnetic orders were compared without spin–orbit coupling, which is strong on Ru, and can change which is lowest.", "r²SCAN can give a metal moments that are too large, or that the real one lacks, and can choose the wrong order."], "caution": "The crystal's structure or ground state is in some doubt; see the notes after the results.", "values": {"mean_surface_energy_J_per_m2": 0.97, "work_function_eV": [3.75, 4.38], "mean_tensile_surface_stress_averaged_over_directions_N_per_m": -0.2, "outer_atoms_move_out_from_slab_middle_A": [{"O": {"least": -0.18, "greatest": 0.07}, "Ru": -0.17, "Bi": 0.21}, {"O": -0.03}], "moment_within_spheres_of_topmost_atoms_μB": [{"Ru": 0.61}, {"Ru": 1.14}], "their_moment_within_spheres_in_the_crystal_μB": [{"Ru": 0.97}, {"Ru": 0.97}]}, "structure": {"origin_choice": 2, "cell": {"a": 10.333}, "sites": [["Bi", "16c", 0, 0, 0], ["Ru", "16d", 0.5, 0.5, 0.5], ["O", "8a", 0.125, 0.125, 0.125], ["O", "48f", 0.4221, 0.125, 0.125]], "relaxed_in": "r²SCAN", "starting_structure": "a calculated one from the Materials Project", "slab": {"atoms": 66, "thickness_A": 11.0, "surface_cell": {"a": 7.31, "b": 10.33, "gamma": 90.0}}}, "ground_state": {"method": "r²SCAN", "program": "dft", "energy_above_hull_meV_per_atom": 8, "magnetic_order": "antiferromagnetic"}, "notes_on_the_results": {"notes": ["The remaining notes are on the crystal's structure and ground state.", "One compound that might be among its lowest competing phases, Bi₁₅Ru₁₆O₅₅ (from the Materials Project, space group Cm, with 172 atoms in its primitive cell), went uncalculated, so the energy above the hull may be too low.", "In its magnetic order, a distortion shifts atoms by up to 0.01 Å, which is averaged out in the structure that is given."]}, "run_times": {"this_property": ["The learned potential PET-OMat, first guess at the structure, which DFT may not use (22 atoms): 9 s on 4 vCPUs (AMD EPYC).", "The learned potential PET-OMat, screening and relaxations of candidate slabs, 4 runs: from 75 s (at most 96 atoms, 1 face) to 2.7 min (at most 96 atoms, 4 faces) on 16 vCPUs (AMD EPYC), summing to 7.4 min.", "r²SCAN relaxation in a fixed cell, 5 runs (spin-polarised, cell with vacuum): from 12 min (44 atoms, 25 k-points, 9 steps) to 2.7 h (66 atoms, 20 k-points, 26 steps) on 16 vCPUs (AMD EPYC), summing to 5.3 h.", "r²SCAN single point, 7 runs (spin-polarised): from 2.4 min (22 atoms, 704 k-points) to 43 min (66 atoms, 48 k-points, cell with vacuum) on 16 vCPUs, summing to 88 min.", "r²SCAN single point (66 atoms, 48 k-points, spin-polarised, cell with vacuum): 9.8 min on 32 vCPUs (Intel Xeon).", "r²SCAN single point with band energies (44 atoms, 64 k-points, bands at 20 k-points, spin-polarised, cell with vacuum): 79 min on 16 vCPUs (AMD EPYC).", "r²SCAN single point with band energies (66 atoms, 48 k-points, bands at 17 k-points, spin-polarised, cell with vacuum): 12 min on 32 vCPUs (AMD EPYC).", "Together these used 144 vCPU-hours.", "These runs were for 5 cuts of its faces together."]}}